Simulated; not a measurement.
{"formula": "Bi3TeSe3", "space_group": "P2_1/m", "property": "electric field gradients and quadrupole couplings", "method": {"name": "r²SCAN+rVV10", "program": "dft", "known_error": "In our tests on 74 crystals, 83 quadrupole couplings of various elements lay typically 10% from the measured ones, and within 25% four times in five, though small ones can be far off."}, "notes": ["The gradients are for atoms at rest. Vzz is the tensor's principal value of largest size. A coupling is the size of eQVzz/h, for the isotope's tabulated quadrupole moment Q (Stone, IAEA, INDC(NDS)-0833, 2021, and for Bi arXiv:2503.19488). A site's number counts its element's sites in the structure's order. The gradients are calculated with harder PAW data than usual, which can change the gradients at elements other than Bi by about a tenth.", "Spin–orbit coupling is left out, which can move the gradients at and beside Bi and Te. In our tests it moved some heavy elements' by next to nothing, and Bi's in Bi₂Se₃ by over half."], "caution": "Some of these results are doubtful; see the notes after them.", "structure": {"cell": {"a": 9.175, "b": 4.136, "c": 11.905, "beta": 90.42}, "sites": [["Bi", "2e", 0.1138, 0.25, 0.1387], ["Bi", "2e", 0.6458, 0.25, 0.1451], ["Bi", "2e", 0.6553, 0.25, 0.6107], ["Te", "2e", 0.6237, 0.25, 0.8776], ["Se", "2e", 0.1238, 0.25, 0.8736], ["Se", "2e", 0.1274, 0.25, 0.375], ["Se", "2e", 0.5868, 0.25, 0.3757]], "relaxed_in": "r²SCAN+rVV10", "starting_structure": "a calculated one from the Alexandria database"}, "values": {"sites": {"Bi1": {"Vzz_1e21_V_per_m2": 25.4, "asymmetry": 0.45, "Vzz_axis": "towards a neighbouring Se", "isotope": "209Bi", "quadrupole_coupling_size_MHz": 259, "highest_NQR_line_MHz": 42.5}, "Bi2": {"Vzz_1e21_V_per_m2": 30.2, "asymmetry": 0.19, "Vzz_axis": "at 21° to its shortest bond (to Se)", "isotope": "209Bi", "quadrupole_coupling_size_MHz": 308, "highest_NQR_line_MHz": 51.2}, "Bi3": {"Vzz_1e21_V_per_m2": 5.51, "asymmetry": 0.21, "Vzz_axis": "at 40° to its shortest bond (to Se)", "isotope": "209Bi", "quadrupole_coupling_size_MHz": 56.2, "highest_NQR_line_MHz": 9.34}, "Te": {"Vzz_1e21_V_per_m2": 13.6, "asymmetry": 0.1}, "Se1": {"Vzz_1e21_V_per_m2": -21.8, "asymmetry": 0.2}, "Se2": {"Vzz_1e21_V_per_m2": 6.39, "asymmetry": 0.66}, "Se3": {"Vzz_1e21_V_per_m2": 20.1, "asymmetry": 0.46}}}, "ground_state": {"method": "r²SCAN+rVV10", "program": "dft", "energy_above_hull_meV_per_atom": 116, "magnetic_order": "none"}, "notes_on_the_results": {"notes": ["By Löwdin's projections, Bi1's p orbital along the axis of Vzz holds 0.77 electrons, and the two across it 0.90 each on average; Bi2's p orbital along the axis of Vzz holds 0.78 electrons, and the two across it 0.91 each on average; Bi3's p orbital along the axis of Vzz holds 0.77 electrons, and the two across it 0.78 each on average. These counts move charge from anions to cations, so they compare only between sites with like neighbours, and to about 0.03 electron. In our tests an imbalance of under 0.2 electron followed the gradient poorly.", "At Te, Se1, Se2 and Se3, a coarser mesh of k-points may change the gradient by up to a quarter, or by 0.04 × 10²¹ V/m² where it is small.", "The remaining notes are on the crystal's structure and ground state.", "Started from a learned potential's guess instead, DFT relaxes the crystal into another form, with space group P2_1/m and 30.58 Å³ per atom, which is 13 meV per atom lower, and which the energy above the hull doesn't count."]}, "run_times": {"this_property": ["r²SCAN+rVV10 single point with electric field gradients, 2 runs (14 atoms, 800 eV cutoff): 66 s (192 k-points) and 2.1 min (440 k-points) on 16 vCPUs (AMD EPYC).", "r²SCAN+rVV10 single point (14 atoms, 192 k-points): 33 s on 16 vCPUs (AMD EPYC).", "Together these used 59 vCPU-minutes."]}}